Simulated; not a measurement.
{"formula": "Ti8In", "space_group": "I4/mmm", "property": "plasma frequency and Fermi velocity", "method": {"name": "r²SCAN", "program": "The DFT code and BoltzTraP2 26.3.1", "known_error": "In our tests on 28 metals, its plasma frequencies missed the measured ones by 13% in the median and were mostly too high, most of all in the magnets Fe and FeSn, at 1.7 and 2.6 times the measured."}, "notes": ["BoltzTraP2 interpolated the bands from 612 irreducible k-points. The sums over the Fermi surface are at 300 K, without spin–orbit coupling. The plasma frequency is Drude's, unscreened. All electrons are taken to have one mean free path λ, which isn't calculated. Correlations that make electrons heavier are left out.", "These are the figures of the magnetic order that is given, and can change much with that order."], "caution": "The crystal's structure or ground state is in some doubt; see the notes after the results.", "values": {"plasma_frequency_eV": 2.16, "rms_fermi_velocity_1e5_m_per_s": 1.83, "resistivity_times_mean_free_path_1e-16_ohm_m2": 21.0, "lowest_plasma_frequency_eV": 2.03, "highest_plasma_frequency_eV": 2.41, "resistivity_times_mean_free_path_along_best_axis_1e-16_ohm_m2": 16.8, "resistivity_times_mean_free_path_along_worst_axis_1e-16_ohm_m2": 23.9}, "structure": {"cell": {"a": 8.929, "c": 4.011}, "sites": [["Ti", "8h", 0.3287, 0.3287, 0], ["Ti", "8i", 0.339, 0, 0], ["In", "2a", 0, 0, 0]], "relaxed_in": "r²SCAN", "starting_structure": "a calculated one from the Alexandria database"}, "ground_state": {"method": "r²SCAN", "program": "dft", "energy_above_hull_meV_per_atom": 33, "magnetic_order": "antiferromagnetic", "kind_of_order_is_decided_in_this_method": false}, "notes_on_the_results": {"notes": ["The plasma frequency is 2.03 eV in the ab plane and 2.41 along c, with a root mean square of 2.16.", "The resistivity times λ is 23.9 × 10⁻¹⁶ Ω m² in the ab plane and 16.8 along c, with a harmonic mean of 21.0.", "The remaining notes are on the crystal's structure and ground state.", "The magnetic order is undecided, since the lowest states are too close to rank with confidence. DFT often gives a metal weak moments that the real one lacks, so this one's may not be real."]}, "run_times": {"this_property": ["r²SCAN single point with band energies, 5 runs (9 atoms, 648 k-points, spin-polarised): from 47 s (bands at 206 k-points) to 2.1 min (bands at 612 k-points) on 16 vCPUs (AMD EPYC), summing to 5.8 min.", "BoltzTraP2, band interpolation and Boltzmann transport, 3 runs (9 atoms, 14 bands): from 6 s (106 irreducible k-points) to 9 s (612 irreducible k-points) on 4 vCPUs (Intel Xeon), summing to 21 s.", "Together these used 94 vCPU-minutes."]}}